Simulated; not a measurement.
{"formula": "Li23Sr6", "space_group": "Fm-3m", "property": "surface energy and work function", "of": {"face": "(1 0 0)", "terminations": ["4 Li, with 4 Li at 0.84 Å and Sr at 1.26 Å beneath it as cut", "Li3Sr4, with 4 Li at 1.81 Å beneath it as cut"]}, "method": {"name": "r²SCAN on a slab", "program": "dft", "known_error": "In our r²SCAN tests, work functions were 0.2 eV too low on average and up to 0.7 (37 faces of 16 crystals), and five elements' mean surface energies within 21% of measurement; compounds' are untested."}, "notes": ["The surface stress is rough: in our test on one face of a metal, it went from 0.8 to 1.9 N/m with the mesh and the thickness.", "The cut breaks 17.9 Li–Sr (3.64 to 3.79 Å), 10.8 Li–Li (3.06 to 3.27 Å) and 3.6 Sr–Sr (4.35 Å) bonds per nm², for the two new faces together.", "The slab's two sides differ, so its energy and stress are their means, and any pair of numbers is in the order of the terminations.", "The slab is bare and stoichiometric. A learned potential (PET-OMat) chose its cut and starting positions, from which r²SCAN relaxed it, with its middle held. A reconstruction may have been missed, and no other thickness was tried."], "structure": {"cell": {"a": 14.932}, "sites": [["Li", "4a", 0, 0, 0], ["Li", "24d", 0, 0.25, 0.25], ["Li", "32f", 0.1213, 0.1213, 0.1213], ["Li", "32f", 0.3226, 0.3226, 0.3226], ["Sr", "24e", 0.2941, 0, 0]], "relaxed_in": "r²SCAN", "starting_structure": "a measured one from the Crystallography Open Database", "slab": {"atoms": 58, "thickness_A": 14.9, "surface_cell": {"a": 10.56, "b": 10.56, "gamma": 90.0}}}, "values": {"mean_surface_energy_J_per_m2": 0.44, "work_function_eV": [2.98, 2.66], "mean_tensile_surface_stress_averaged_over_directions_N_per_m": 0.3, "outer_atoms_move_out_from_slab_middle_A": [{"Li": -0.09}, {"Li": {"least": -0.31, "greatest": -0.08}, "Sr": -0.02}]}, "ground_state": {"method": "r²SCAN", "program": "dft", "energy_above_hull_meV_per_atom": 0, "magnetic_order": "none"}, "notes_on_the_results": {"notes": ["Another cut of this face gives 0.49 J/m², as the mean of its two sides."]}, "run_times": {"this_property": ["The learned potential PET-OMat, first guess at the structure, which DFT may not use (29 atoms): 8 s on 4 vCPUs (Intel Xeon).", "The learned potential PET-OMat, screening and relaxations of candidate slabs, 4 runs: from 53 s (at most 112 atoms, 1 face) to 3.8 min (at most 200 atoms, 4 faces) on 16 vCPUs (AMD EPYC), summing to 8.2 min.", "r²SCAN relaxation in a fixed cell, 7 runs (58 atoms, cell with vacuum): from 27 s to 64 s (both of those: 16 k-points, 4 steps) on 16 vCPUs, summing to 5.2 min.", "r²SCAN single point, 10 runs: from 25 s (58 atoms, 36 k-points, cell with vacuum) to 84 s (29 atoms, 312 k-points) on 16 vCPUs, summing to 8.1 min.", "Together these used 5.7 vCPU-hours.", "These runs were for 7 cuts of its faces together."]}}